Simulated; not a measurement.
{"material": "amorphous Zn₇₃Hf₁₉In₈ oxide", "nominal_atomic_percent": {"Hf": 8.52, "In": 3.59, "O": 55.16, "Zn": 32.74}, "how_its_cells_were_made": "The learned potential PET-MAD-S 1.6 cooled 6 melts of about 99 atoms (starting temperature 3600 to 4300 K) at 83 to 240 K/ps, with its pressure corrected to DFT's, to 45% of their starting temperature, and then to 300 K in a few ps. VASP, in r²SCAN+rVV10 without spin, then relaxed each glass's atoms and volume at 0 K. Springs kept the hot anions from pairing. So fast a quench leaves more disorder than a real glass has, and the composition may really crystallise or unmix.", "cell": "Number 6 of 6. One cell's values scatter about the glass's.", "atoms_in_the_cell": {"Hf": 8, "In": 4, "O": 55, "Zn": 33}, "structure": {"method": "A learned potential's quench, last relaxed in r²SCAN+rVV10 by our DFT code.", "cubic_cell_side_angstrom": 10.753, "positions_angstrom": {"Hf": [[9.96, 4.3, 10.0], [7.52, 5.51, 8.27], [7.0, 5.46, 4.52], [1.41, 7.18, 8.99], [9.33, 7.57, 0.51], [6.39, 2.68, 6.15], [3.97, 2.48, 0.73], [3.09, 10.66, 2.54]], "In": [[4.88, 8.37, 8.23], [7.23, 5.35, 1.07], [8.53, 10.42, 5.82], [4.22, 8.09, 4.17]], "O": [[1.89, 1.91, 9.06], [9.22, 9.36, 10.25], [8.72, 6.48, 4.02], [9.41, 4.79, 8.05], [0.67, 3.66, 0.7], [9.98, 0.22, 7.46], [8.23, 6.92, 9.59], [6.96, 10.3, 1.56], [7.53, 6.33, 6.38], [9.57, 0.72, 4.28], [2.23, 1.6, 1.54], [2.79, 4.97, 7.15], [1.43, 9.48, 9.03], [10.05, 8.9, 5.48], [5.49, 6.55, 3.63], [3.44, 4.13, 10.29], [7.55, 1.24, 6.81], [7.29, 4.33, 2.85], [4.39, 8.89, 2.06], [2.57, 6.43, 1.66], [5.37, 6.26, 0.75], [3.37, 7.39, 9.53], [1.48, 0.15, 3.86], [6.72, 1.76, 4.1], [10.16, 8.59, 2.3], [5.55, 6.24, 8.36], [4.16, 3.74, 2.55], [4.29, 10.2, 4.29], [0.05, 5.35, 5.11], [3.86, 10.05, 7.61], [9.54, 5.55, 1.03], [7.4, 1.0, 9.94], [10.15, 3.19, 3.24], [1.02, 5.23, 9.39], [9.92, 2.38, 9.47], [5.37, 4.45, 5.38], [0.53, 7.52, 10.71], [5.93, 8.96, 9.95], [7.88, 4.38, 10.11], [2.15, 7.98, 4.08], [4.19, 0.9, 10.26], [2.03, 3.17, 4.25], [2.0, 9.46, 1.27], [6.53, 3.66, 7.95], [4.78, 7.62, 6.18], [10.38, 0.52, 0.99], [7.36, 9.24, 7.31], [5.9, 3.09, 0.64], [7.66, 7.46, 1.65], [4.5, 2.02, 5.92], [4.67, 1.12, 2.23], [0.23, 7.43, 7.46], [0.39, 2.82, 6.37], [8.01, 3.78, 5.37], [7.23, 9.3, 4.44]], "Zn": [[4.53, 5.68, 9.89], [7.75, 8.83, 9.09], [6.18, 10.73, 3.32], [4.31, 5.64, 2.31], [9.84, 5.07, 3.25], [0.51, 1.83, 4.71], [5.83, 0.05, 10.7], [8.56, 1.08, 8.48], [10.74, 9.3, 7.65], [2.42, 3.76, 8.59], [10.04, 6.97, 5.72], [6.05, 8.36, 1.14], [8.44, 8.28, 3.33], [3.33, 8.06, 0.64], [4.2, 0.18, 6.03], [6.74, 8.08, 5.94], [3.92, 3.18, 4.44], [9.71, 4.12, 6.27], [6.03, 2.79, 2.59], [1.89, 5.11, 0.49], [1.61, 4.41, 5.73], [1.26, 7.79, 2.34], [8.52, 0.17, 0.6], [8.55, 2.39, 3.85], [1.21, 3.08, 2.5], [0.35, 1.74, 7.91], [0.77, 1.79, 0.03], [2.88, 0.18, 9.0], [4.53, 5.65, 6.69], [0.52, 9.76, 10.73], [10.45, 10.6, 2.78], [0.99, 9.27, 4.79], [6.75, 2.8, 9.71]]}}, "density": {"method": "The volume that VASP's r²SCAN+rVV10 gave after the learned potential's quench.", "known_error": "It was 4% from the measured density (root mean square) in 45 oxide glasses and dense films.", "g_per_cm3": 6.58}, "thermal_conductivity": {"method": "Calculated by the harmonic theory of Allen and Feldman, in r²SCAN+rVV10 without spin, by our plane-wave PAW DFT code. That relaxed the cell's atoms again at its volume, to 0.003 eV/Å, and found its force constants by perturbation theory, at 500 eV and Γ. They were interpolated to 4×4×4 wavevectors, with the long-ranged forces of the Born charges. A mode's diffusivity sums its couplings to the others by the heat flux, and we gave that sum's delta function a Gaussian's standard deviation of 0.93 meV, which is four spacings of the lower half of the modes. The modes have Bose–Einstein statistics, and the structure is frozen at every temperature. Anharmonicity, the long free paths of sound waves, any electrons' heat and a film's interfaces are left out.", "known_error": "It usually reads low, and it failed its check on films. For about 55 bulk oxide glasses at room temperature, it gave a median 0.8 of the measured value, and 0.65 to 1.1 for eight in ten. About a quarter of those were measured as diffusivities, which we multiplied by our own heat capacities. For 19 oxide and nitride films the median was 0.8 too, but that range was 0.5 to 1.6, and it predicted the changes between one laboratory's films no better than assuming none. In–Zn and In–Ga–Zn oxides read 0.45 to 0.75, and no oxide of Hf or Zr could be checked. Other temperatures are nearly unchecked, and the cold values can be much lower still, as Si₃N₄'s was at 100 K.", "cautions": ["Some of these results are doubtful; see the notes after them."], "at_300_k_w_per_m_k": 0.777, "along_x_y_and_z_at_300_k_w_per_m_k": [0.777, 0.781, 0.772], "by_temperature_w_per_m_k": {"100 K": 0.447, "150 K": 0.578, "200 K": 0.669, "250 K": 0.733, "300 K": 0.777, "400 K": 0.83, "500 K": 0.858, "600 K": 0.875}, "notes_on_the_results": {"cautions": ["In this cell, some interpolated modes away from Γ are imaginary, and are left out."]}}, "dielectric_response": {"method": "Perturbation theory in r²SCAN+rVV10 by our DFT code, on a shifted 2×2×2 mesh, with the ions' part from the harmonic modes at Γ. One soft mode can dominate that part in a cell.", "known_error": "These weren't themselves checked against measurements. In 356 oxide cells both constants were a median 2% above those of a method in VASP, whose static constant erred by about 25% against measured oxides. That one was 1.6 to 1.8 times too high for five of nine films with much La or Zr, and only 0.4 to 0.6 of the four highest measured constants, those of Nb₂O₅, SrTa₂O₆, LaLuO₃ and a bismuth borate.", "electronic_dielectric_constant": 4.2, "static_dielectric_constant": 17.5, "mean_born_charges_e": {"Hf": 4.84, "In": 3.3, "O": -2.2, "Zn": 2.1}}, "notes_on_the_results": {"remarks": ["1 of the 6 melts showed Bragg peaks at first, and ended amorphous only when cooled again, faster."]}, "run_times": ["r²SCAN+rVV10 relaxation, perturbation theory with a field and Allen–Feldman sums in our DFT code (100 atoms): 750 s on 16 vCPUs (AMD EPYC)."]}